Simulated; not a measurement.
{"formula": "Rb2CuTaSe4", "space_group": "Fddd", "property": "electric field gradients and quadrupole couplings", "method": {"name": "r²SCAN+rVV10", "program": "dft", "known_error": "In our tests on 74 crystals, 83 quadrupole couplings of various elements lay typically 10% from the measured ones, and within 25% four times in five, though small ones can be far off."}, "notes": ["The gradients are for atoms at rest. Vzz is the tensor's principal value of largest size. A coupling is the size of eQVzz/h, for the isotope's tabulated quadrupole moment Q (Stone, IAEA, INDC(NDS)-0833, 2021).", "Spin–orbit coupling is left out, which can move the gradients at and beside Ta. In our tests it moved some heavy elements' by next to nothing, and Bi's in Bi₂Se₃ by over half.", "The remaining notes are on the crystal's structure and ground state.", "r²SCAN+rVV10 puts Cu's and Ag's filled d levels too high, so such a compound's gap is typically 0.6 to 1.1 eV too narrow, and can close."], "caution": "Some of these results are doubtful; see the notes after them.", "structure": {"origin_choice": 2, "cell": {"a": 5.737, "b": 13.816, "c": 24.436}, "sites": [["Rb", "16g", 0.125, 0.125, 0.4457], ["Cu", "8a", 0.125, 0.125, 0.125], ["Ta", "8b", 0.125, 0.125, 0.625], ["Se", "32h", 0.1198, 0.2747, 0.9314]], "relaxed_in": "r²SCAN+rVV10", "starting_structure": "a measured one from the Crystallography Open Database"}, "values": {"sites": {"Rb": {"Vzz_1e21_V_per_m2": 1.09, "asymmetry": 0.85, "isotope": "87Rb", "quadrupole_coupling_size_MHz": 3.52, "highest_NQR_line_MHz": 1.96}, "Cu": {"Vzz_1e21_V_per_m2": -1.26, "asymmetry": 0.47, "Vzz_axis": "along a", "isotope": "63Cu", "quadrupole_coupling_size_MHz": 6.69, "highest_NQR_line_MHz": 3.46}, "Ta": {"Vzz_1e21_V_per_m2": -9.02, "asymmetry": 0.63, "isotope": "181Ta", "quadrupole_coupling_size_MHz": 691, "highest_NQR_line_MHz": 142}, "Se": {"Vzz_1e21_V_per_m2": 9.16, "asymmetry": 0.28}}}, "ground_state": {"method": "r²SCAN+rVV10", "program": "dft", "energy_above_hull_meV_per_atom": 0, "magnetic_order": "none"}, "notes_on_the_results": {"notes": ["By Löwdin's projections, Cu's d orbitals hold 9.75 electrons, and dxy + dx²−y² − (dxz + dyz)/2 − dz² is +0.03, with z along the axis of Vzz. These counts move charge from anions to cations, so they compare only between sites with like neighbours, and to about 0.03 electron. A positive imbalance makes Vzz more positive, but uneven p orbitals, which aren't counted, often outweigh it.", "Where the asymmetry is near 1, Vzz's sign and axis say little."]}, "run_times": {"this_property": ["r²SCAN+rVV10 single point with electric field gradients (16 atoms, 80 k-points): 17 s on 16 vCPUs (AMD EPYC).", "r²SCAN+rVV10 single point (16 atoms, 80 k-points): 18 s on 16 vCPUs (AMD EPYC).", "Together these used 9.3 vCPU-minutes."]}}